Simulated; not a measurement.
{"property": "charge levels of a point defect", "host": "silicon", "formula": "Si", "space_group": "Fd-3m", "defect": "an interstitial Fe", "symbol": "Fe_i", "method": "The defects' values and the gaps are calculated by DFT, and not measured. The main ones are the hybrid HSE06's, with r²SCAN's beside them where those were obtained. The program is the DFT code, a plane-wave PAW code, at 420 eV, with one mean-value k-point in each supercell. In every functional the cell is held at r²SCAN's lattice, and the host's sites and the distances between them are r²SCAN's. At each charge r²SCAN relaxed many starts in the small cell (sites, bonds made or broken, spins and random moves), and the best of those in the main cell. HSE06 then relaxed the best few at the charges that might be stable, with further starts where a carrier might settle on one atom. In the main cell the lowest states' energies add r²SCAN's change from that k-point to a 2×2×2 mesh. Charged cells have Kumagai and Oba's correction (Phys. Rev. B 89, 195205), by our own code, with the static permittivity. Band edges are the perfect crystal's in the same functional, a hybrid's from a coarse mesh plus r²SCAN's change to a fine one, and they aren't shifted to the measured gap. As a check of the size, r²SCAN's lowest structures were relaxed again in the large cell. There is no spin–orbit coupling, dispersion term or vibrational energy. Each run's spin is collinear and fixed. Open shells with no net spin were tried only on dangling bonds in a covalent crystal, or where some moments had turned over by themselves. Holes on separate anions were mostly tried only with parallel spins, so their net spin is undecided.", "known_error": "Against 60 measured levels of pairs, most of them in Si and none a deep one in an oxide, this method's HSE06 missed by 0.09 eV on average and by at most 0.42, so close levels or spins may be in the wrong order, and 14 of the 60 came out metastable or at or beyond a band's edge. Against 18 measured binding energies HSE06 missed by 0.21 eV on average and by at most 0.74, nearly always binding too strongly. Other functionals' values weren't checked against measurements. Levels in wide-gap oxides and nitrides are probably less sure, since they move with the share of exact exchange. The large cell moved about 95% of r²SCAN's levels and bindings by 0.09 eV or less, though it tends to move a layered host's further. Searching 61 defects again, with three times the random moves, found a lower state in HSE06 for 5 of them, by 0.2 to 0.5 eV, and at 7 of 183 stable charges.", "definitions": "Each charge has the lowest sites, shape and spin that were found for it, so a level may join states on unlike sites. Levels are thermodynamic. Stable charges, structures and unlabelled values are HSE06's. A level at or just beyond an edge is of a localised state, and may lie inside the real gap, above all where HSE06's is too narrow. Another functional's values are for the same charges, from its own valence band, and may lie outside its own gap. They're left out where no such state was obtained in it, or its lowest isn't counted. A state isn't counted if a carrier has over 30% of its weight spread on the far half of the atoms, so shallow, hydrogen-like levels are missing, and such a donor or acceptor shows as charged across the gap. Nor is one in which the host breaks down at an extreme charge, by joining its anions with more holes than the parts bring or by further atoms leaving their sites, though most that have a milder charge's shape do count, as do most pairs with v_O at +2. Such states weren't searched in full. A state's energy is its cell's less the perfect cell's, with its electrons exchanged at the valence band's top and no reservoir for its atoms. Its nearest atoms are in Å from its middle. An atom's moment is the spin in its share of the cell, which can be a neighbour's dangling bond's. A small v is a vacancy.", "notes_with_values_in_HSE06_unless_they_name_another_method": [], "band_gap_eV": {"HSE06": 1.14, "r2SCAN": 0.77}, "stable_charges_in_HSE06": [1, 0], "charge_transition_levels": [{"transition": "(+1/0)", "above_valence_band_eV": {"HSE06": 0.73, "r2SCAN": 0.14, "r2SCAN_in_the_large_cell": 0.14}, "below_conduction_band_in_HSE06_eV": 0.41}], "states": [{"method": "HSE06, with r²SCAN's change to the finer mesh in its energy", "charge": 2, "stable_for_fermi_levels_eV": null, "net_spin_μB": 4, "structure": "One Fe lies between the sites, with 10 Si at 2.43 to 2.84 Å. Its largest moments, in μB, are 3.17 on Fe.", "energy_eV": {"HSE06": -4477.78}, "of_which_Kumagai_Oba_correction_eV": 0.521}, {"method": "HSE06, with r²SCAN's change to the finer mesh in its energy", "charge": 1, "stable_for_fermi_levels_eV": [0.0, 0.73], "net_spin_μB": 3, "structure": "One Fe lies between the sites, with 10 Si at 2.42 to 2.80 Å. Its largest moments, in μB, are 2.75 on Fe.", "energy_eV": {"HSE06": -4478.138}, "of_which_Kumagai_Oba_correction_eV": 0.162, "nearest_atoms": ["Fe 0.00 0.00 0.00", "Si 1.43 1.35 -1.42", "Si -1.36 -1.43 -1.41", "Si 1.42 -1.43 1.36", "Si -1.43 1.42 1.43", "Si 0.00 2.70 0.00", "Si -2.71 -0.01 0.01", "Si 0.00 -0.01 2.71", "Si 0.02 -0.03 -2.78", "Si 2.78 -0.03 -0.02", "Si 0.02 -2.80 -0.02"], "next_state_found": {"method": "HSE06", "higher_by_eV": {"HSE06": 1.14}, "net_spin_μB": 5, "structure": "One Fe lies between the sites, with 10 Si at 2.43 to 2.84 Å. Its largest moments, in μB, are 3.32 on Fe."}}, {"method": "HSE06, with r²SCAN's change to the finer mesh in its energy", "charge": 0, "stable_for_fermi_levels_eV": [0.73, 1.14], "net_spin_μB": 2, "structure": "One Fe lies between the sites, with 10 Si at 2.39 to 2.74 Å. Its largest moments, in μB, are 2.24 on Fe.", "energy_eV": {"HSE06": -4477.408}, "of_which_Kumagai_Oba_correction_eV": 0, "nearest_atoms": ["Fe 0.00 0.00 0.00", "Si 1.37 1.38 -1.38", "Si 1.37 -1.38 1.39", "Si -1.39 -1.38 -1.38", "Si -1.39 1.38 1.39", "Si 2.72 0.00 0.00", "Si -0.01 0.00 -2.73", "Si -0.01 -2.73 0.00", "Si -0.01 2.73 0.00", "Si -0.01 0.00 2.74", "Si -2.74 0.00 0.00"], "next_state_found": {"method": "HSE06", "higher_by_eV": {"HSE06": 0.38}, "net_spin_μB": 4, "structure": "One Fe lies between the sites, with 10 Si at 2.42 to 2.79 Å. Its largest moments, in μB, are 2.82 on Fe."}}], "search": {"charges_tried": [-1, 0, 1, 2, 3], "r2SCAN_relaxations_in_the_small_cell": 310, "r2SCAN_relaxations_in_the_main_cell": 20, "HSE06_relaxations": 5}, "host_crystal": {"lattice": "relaxed in r²SCAN", "primitive_cell_Å": ["0.0000 2.7221 -2.7221", "-2.7221 -2.7221 0.0000", "0.0000 2.7221 2.7221"], "atoms_Å": ["Si -2.0415 0.6805 -2.0416", "Si -0.6805 2.0416 2.0416"], "static_permittivity_in_r2SCAN_xx_yy_zz": [11.7, 11.7, 11.7], "supercells": {"small": {"atoms": 64, "nearest_image_Å": 10.9}, "main": {"atoms": 216, "nearest_image_Å": 16.3, "matrix": [[-3, -6, -3], [-3, 0, 3], [-3, 0, -3]], "k_point": [0.23, -0.23, -0.25]}, "large": {"atoms": 512, "nearest_image_Å": 21.8}}}, "run_times": ["search of many r²SCAN relaxations, four at a time, in the small cell, 5 runs (65 atoms): 498 to 2,350 s each on 16 vCPUs (AMD EPYC).", "r²SCAN relaxation, in the main cell, 21 runs: 70 to 703 s each on 8 vCPUs (AMD EPYC).", "HSE06 band edges, in the primitive cell (2 atoms): 7 s on 32 vCPUs (AMD EPYC).", "r²SCAN band edges, in the primitive cell, 2 runs (2 atoms): 6 to 14 s each on 32 vCPUs (AMD EPYC).", "HSE06 relaxation, in the main cell, 6 runs: 7 to 30 s each on one H100.", "r²SCAN single point, in the main cell on 2×2×2 k-points, 8 runs: 87 to 544 s each on 16 vCPUs (AMD EPYC).", "r²SCAN single point, in the main cell, 3 runs: 140 to 169 s each on 8 vCPUs (AMD EPYC).", "r²SCAN relaxation, in the large cell: 113 s on 32 vCPUs (AMD EPYC).", "r²SCAN relaxation, in the large cell, 3 runs: 14 to 21 s each on one H100."]}